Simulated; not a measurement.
{"formula": "Sr2(SeO4)F2", "space_group": "C2/c", "property": "Seebeck coefficient against doping and temperature", "of": {"carriers": "holes"}, "method": {"name": "Boltzmann equation at a constant relaxation time, on r²SCAN's bands with spin–orbit coupling", "program": "The DFT code and BoltzTraP2 26.3.1", "known_error": "In our only tests with gaps over 1 eV in r²SCAN, on three oxides and TiCoSb, whose gaps reach 2.2 eV, it fell short of all 14 measured coefficients, typically by a third. Our checks add no k-points between the lines that a note describes, so a value can occasionally be off by several times what they show, above all where many bands cross near an edge, as in a supercell."}, "notes": ["Each mass is that of one parabolic band with as many holes and the same conductivity or Seebeck coefficient.", "While one sign of carrier conducts, the coefficient depends on how the relaxation time changes with energy, and not on its length. The second set of values has scattering in proportion to the density of states, which in doped crystals missed measurements by more, nearly always falling short, and sometimes had the wrong sign.", "The highest power factor is sought among the dopings of 10¹⁷ to 10²¹ per cm³ that give the coefficient the carriers' own sign, and leave the Fermi level within 0.5 eV of the gap.", "Doping only moves the Fermi level in the static crystal's bands, which is crude at 10²¹ per cm³. Phonon drag and polarons are left out, and whether the crystal can be so doped or so heated isn't calculated.", "The remaining notes are on the crystal's structure and ground state.", "The gap in r²SCAN is typically 20 to 30% too narrow, by our tests."], "caution": "Some of these results are doubtful; see the notes after them.", "structure": {"cell": {"a": 13.871, "b": 4.566, "c": 8.744, "beta": 109.37}, "sites": [["Sr", "8f", 0.1635, 0.0221, 0.0796], ["Se", "4e", 0, 0.4562, 0.25], ["O", "8f", 0.0017, 0.2407, 0.4024], ["O", "8f", 0.1041, 0.343, 0.8021], ["F", "8f", 0.2452, 0.463, 0.6229]], "relaxed_in": "r²SCAN", "starting_structure": "a guess, made by putting other elements into another crystal's structure, and relaxing or resizing it with learned potentials"}, "values": {"net_doping_per_cm3": [1e+18, 1e+19, 1e+20, 1e+21], "seebeck_coefficient_microvolt_per_K": {"300 K": [671, 473, 274, 85], "600 K": [727, 529, 330, 133], "900 K": [760, 561, 363, 165]}, "seebeck_coefficient_with_scattering_by_density_of_states_microvolt_per_K": {"300 K": [664, 465, 267, 74], "600 K": [711, 513, 314, 112], "900 K": [737, 538, 340, 138]}, "seebeck_coefficient_by_axis_microvolt_per_K": {"best conducting": {"300 K": [671, 473, 274, 85], "600 K": [727, 529, 330, 133], "900 K": [759, 560, 362, 163]}, "second": {"300 K": [671, 473, 274, 85], "600 K": [727, 528, 330, 132], "900 K": [761, 563, 364, 168]}, "third": {"300 K": [null, null, null, null], "600 K": [null, null, null, null], "900 K": [null, null, null, null]}}, "conductivity_over_relaxation_time_1e18_per_ohm_m_s": {"300 K": [0.009, 0.09, 0.9, 8.3], "600 K": [0.008, 0.08, 0.79, 7.2], "900 K": [0.0066, 0.066, 0.66, 5.9]}, "conductivity_over_relaxation_time_by_axis_1e18_per_ohm_m_s": {"best conducting": {"300 K": [0.017, 0.17, 1.7, 16], "600 K": [0.015, 0.15, 1.5, 14], "900 K": [0.013, 0.13, 1.3, 11]}, "second": {"300 K": [0.0097, 0.097, 0.96, 8.9], "600 K": [0.0086, 0.085, 0.85, 7.7], "900 K": [0.0071, 0.071, 0.7, 6.3]}, "third": {"300 K": [null, null, null, null], "600 K": [null, null, null, null], "900 K": [null, null, null, null]}}, "fermi_level_below_the_valence_band_top_eV": {"300 K": [-0.15, -0.09, -0.03, 0.07], "600 K": [-0.34, -0.22, -0.1, 0.05], "900 K": [-0.55, -0.37, -0.19, 0.01]}, "conductivity_mass_in_electron_masses": {"300 K": [3.1, 3.1, 3.1, 3.4], "600 K": [3.5, 3.5, 3.6, 3.9], "900 K": [4.2, 4.3, 4.3, 4.8]}, "seebeck_mass_in_electron_masses": {"300 K": [4.0, 3.9, 3.8, 3.0], "600 K": [3.1, 3.1, 3.0, 2.6], "900 K": [2.6, 2.6, 2.6, 2.3]}, "highest_power_factor_over_relaxation_time_1e10_W_per_m_K2_s": {"300 K": 8.7, "600 K": 14, "900 K": 16}, "doping_at_that_power_factor_per_cm3": {"300 K": 3e+20, "600 K": 6e+20, "900 K": 8e+20}, "seebeck_coefficient_at_that_power_factor_microvolt_per_K": {"300 K": 173, "600 K": 182, "900 K": 188}, "gap_of_these_bands_eV": 4.85}, "ground_state": {"method": "r²SCAN", "program": "dft", "energy_above_hull_meV_per_atom": 2, "magnetic_order": "none"}, "notes_on_the_results": {"notes": ["The bands have a gap of 4.85 eV, against a gap of 4.84 eV without spin–orbit coupling.", "Within 0.3 eV of their top, the valence bands have maxima at the zone-boundary point k = (0.5, 0.5, 0) (one valley). Here k is in the reciprocal axes of the conventional cell. Valleys with a barrier of under 15 meV between them count as one. Where two bands cross, the interpolation can make the crossing look like a valley.", "The sums count the calculated bands' states within 1.2 eV of the band edges, with BoltzTraP2's limit on the Fermi function's argument (fd._FD_XMAX) set to 60. For the second set, our script finds the mean squared velocity at each energy in bins of 0.005 meV, on up to eight randomly shifted k-meshes.", "BoltzTraP2 interpolated the bands from 2,150 k-points that symmetry leaves distinct, and misses further points near the edges by about 1 meV. The crystal's lattice planes lie up to 8.2 Å apart, so each k-point near a band edge was put on a line of 16 across the zone, at right angles to those planes. As a check, the sums were repeated with lines of half as many, and with a Fourier series that is smoother from one line to the next, each time with other random shifts. That changes the given tables of Seebeck coefficients and conductivities by 2% or less, with a coefficient's size taken as at least 86 μV/K and at most 500. Any that it changes by over 5%, or doesn't give, is null, as is an axis's coefficient wherever its conductivity is. So is any mass or power factor that rests on one, or itself changes by over 10%, or whose best doping isn't settled.", "The values without an axis are for grains of all orientations side by side. In so low a symmetry the axes are the conductivity's principal ones, which are found anew at each doping and temperature. It can conduct under 5% as well along the third as it does at best, so the coefficient there is of little use."]}, "run_times": {"this_property": ["r²SCAN+SOC single point with band energies, 3 runs (18 atoms, 36 k-points): from 21 s (bands at 29 k-points) to 69 s (bands at 173 k-points) on 16 vCPUs (AMD EPYC), summing to 1.9 min.", "r²SCAN+SOC single point with band energies, 8 runs (18 atoms, 36 k-points): from 77 s to 3.9 min (both of those: bands at 243 k-points) on 16 vCPUs (Intel Xeon), summing to 21 min.", "BoltzTraP2, band interpolation and Boltzmann transport, 3 runs (18 atoms, 10 bands): from 29 s (1,086 irreducible k-points) to 43 s (2,150 irreducible k-points) on 4 vCPUs (AMD EPYC), summing to 1.7 min.", "BoltzTraP2, band interpolation and search for valleys (18 atoms, 10 bands, 208 irreducible k-points): 2 s on 4 vCPUs (Intel Xeon).", "Together these used 6.3 vCPU-hours."]}}